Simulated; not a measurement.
{"formula": "NbNi12Si3", "space_group": "P4/mmm", "property": "relaxed structure and formation energy", "method": {"name": "r²SCAN", "program": "dft", "known_error": "On alloys and other crystals with few anions or none in our tests, it missed measured formation enthalpies by 0.05 eV per atom and volumes by 1.5% on average. Its competing phases and elements may have used any of our builds. Put on one zero, their energies agreed within 0.13 meV per atom in nine of ten, but about one magnetic run in fifty ended in another state."}, "notes": ["A learned potential took the relaxation's first steps, and DFT finished it. No distortion of lower symmetry was looked for, except any that an order of spins or orbitals brings, so the crystal may be unstable against one.", "The hull is built from a list of measured and predicted phases of these elements, in the same method. Most of those were relaxed by a learned potential and then loosely by DFT, which in a few left the potential's cell as it was.", "In our tests the cohesive energies of 22 transition metals missed by 0.4 eV per atom on average, and a compound carries its elements' errors in proportion.", "The states at the Fermi level are averaged over about 0.1 eV.", "A label such as Ni1 counts that element's sites, in the structure's order.", "The formation energy is relative to bcc Nb, ferromagnetic fcc Ni and diamond Si.", "Our list of phases has no other structure of this formula, so none was compared."], "structure": {"cell": {"a": 3.523, "c": 13.948}, "sites": [["Nb", "1a", 0, 0, 0], ["Ni", "1c", 0.5, 0.5, 0], ["Ni", "1d", 0.5, 0.5, 0.5], ["Ni", "2h", 0.5, 0.5, 0.2551], ["Ni", "4i", 0, 0.5, 0.1329], ["Ni", "4i", 0, 0.5, 0.3775], ["Si", "1b", 0, 0, 0.5], ["Si", "2g", 0, 0, 0.2583]], "relaxed_in": "r²SCAN", "before_relaxation": {"source": "a guess, made by putting other elements into a known structure and scaling its cell", "space_group": "P4/mmm", "cell": {"a": 3.55, "c": 14.149}, "sites": [["Nb", "1a", 0, 0, 0], ["Ni", "1c", 0.5, 0.5, 0], ["Ni", "1d", 0.5, 0.5, 0.5], ["Ni", "2h", 0.5, 0.5, 0.2507], ["Ni", "4i", 0, 0.5, 0.126], ["Ni", "4i", 0, 0.5, 0.3755], ["Si", "1b", 0, 0, 0.5], ["Si", "2g", 0, 0, 0.2542]]}}, "values": {"formation_energy_eV_per_atom": -0.383, "energy_above_hull_meV_per_atom": 15, "cohesive_energy_eV_per_atom": 5.15, "band_gap_eV": 0.0, "states_at_fermi_level_per_eV_per_atom": 0.22, "unenhanced_sommerfeld_coefficient_mJ_per_K2_per_mol_of_atoms": 0.51, "density_g_per_cm3": 8.45, "volume_Å3_per_atom": 10.82, "magnetic_order": "none", "dimensions_of_bonding": 3, "is_polar": false, "nearest_neighbours_Å": {"Ni–Si": 2.42, "Ni–Ni": 2.45, "Nb–Ni": 2.49}, "neighbours": {"Nb": "12 Ni (4 at 2.49 and 8 at 2.56 Å) [cuboctahedron]", "Ni1": "4 Nb at 2.49 Å and 8 Ni at 2.56 Å [cuboctahedron]", "Ni2 and Ni3": "8 Ni at 2.45 Å and 4 Si at 2.49 Å [cuboctahedron]", "Ni4": "8 Ni (2 at 2.45, 4 at 2.49 and 2 at 2.56 Å), 2 Si at 2.48 Å and 2 Nb at 2.56 Å [cuboctahedron]", "Ni5": "4 Si (2 at 2.42 and 2 at 2.45 Å) and 8 Ni (4 at 2.45 and 4 at 2.49 Å) [cuboctahedron]", "Si1 and Si2": "12 Ni at 2.42 to 2.49 Å [cuboctahedron]"}, "shortest_distances_of_other_pairs_Å": {"Si–Si": 3.37, "Nb–Nb": 3.52, "Nb–Si": 3.6}, "lowest_mixture_of_other_formulas": [{"formula": "Ni3Si", "space_group": "Pm-3m", "share_of_atoms": 0.75, "formation_energy_eV_per_atom": -0.437, "structure_is_from": "the Materials Project"}, {"formula": "NbNi3", "space_group": "Pmmn", "share_of_atoms": 0.25, "formation_energy_eV_per_atom": -0.281, "structure_is_from": "the Materials Project"}], "energy_above_that_mixture_meV_per_atom": 15}, "notes_on_the_results": {"notes": ["No lower state came from starting with parallel or opposed spins."]}, "run_times": {"relaxation_and_ground_state": ["The learned potential PET-OMat, first guess at the structure, which DFT may not use (16 atoms): 7 s on 4 vCPUs (AMD EPYC).", "r²SCAN single point, 8 runs (16 atoms): from 22 s (196 k-points, light settings) to 49 s (196 k-points, spin-polarised, light settings) on 4 vCPUs (Intel Xeon), summing to 4.6 min.", "r²SCAN single point, 4 runs: from 11 s (16 atoms, 196 k-points, spin-polarised, light settings) to 59 s (32 atoms, 100 k-points, spin-polarised, light settings) on 16 vCPUs (Intel Xeon), summing to 1.9 min.", "r²SCAN relaxation (16 atoms, 256 k-points, 5 steps): 12 s on 16 vCPUs (Intel Xeon).", "r²SCAN single point with band energies (16 atoms, 256 k-points, bands at 141 k-points): 18 s on 16 vCPUs (Intel Xeon).", "Together these used 57 vCPU-minutes."]}}